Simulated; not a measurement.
{"formula": "NaTlMnCl4", "space_group": "P2_1/m", "property": "magnetocrystalline anisotropy and orbital moments", "method": {"name": "r²SCAN with spin–orbit coupling, in the projected form, by second variation", "program": "dft", "known_error": "On insulators with first-row d³ or high-spin d⁵ ions in our tests, it missed the measured anisotropy by up to 0.35 meV per magnetic atom. On eight of those in the DFT code, second variation missed by up to 0.13 meV, which was half of that crystal's measured value, and gave the wrong sign for one with a tiny anisotropy. r²SCAN has no unique form for spins that can tilt. On 60 random magnets with small cells, in the DFT code but with older PAW data and coarser k-meshes, the spin–orbit part in its multicollinear form, which we trust less, differed from the projected form's by a median of 21%, and had the other sign for 6. In the projected form, second variation came within 10% of self-consistent runs for 56 of the 58 of those that had both."}, "notes": ["These values belong to the calculated collinear order, which may well not be the real one, and another order would have others.", "With so heavy an element, second variation can be a third off a self-consistent result.", "The anisotropy is for 0 K, and includes the dipolar energy. We haven't tested the orbital moments against measurements.", "An element's sites are numbered as they come in the structure.", "The remaining notes are on the crystal's structure and ground state.", "In our tests on five chlorides and bromides, the gap in r²SCAN with a U was up to 1.5 eV too narrow.", "With spin–orbit coupling a gap in r²SCAN+U+rVV10 is usually too narrow, so it needn't be nearer the real one than the gap without.", "r²SCAN+U+rVV10 can choose the wrong magnetic order, or give one to a crystal that really has none."], "structure": {"cell": {"a": 6.756, "b": 6.897, "c": 8.466, "beta": 107.4}, "sites": [["Na", "2e", 0.2168, 0.25, 0.0571], ["Tl", "2e", 0.236, 0.25, 0.5539], ["Mn", "2e", 0.7626, 0.25, 0.174], ["Cl", "2e", 0.5289, 0.25, 0.9068], ["Cl", "2e", 0.574, 0.25, 0.3661], ["Cl", "4f", -0.0071, 0.4942, 0.7813]], "relaxed_in": "r²SCAN+U+rVV10 (U = 1.7 eV on Mn)", "starting_structure": "a calculated one from the Alexandria database"}, "values": {"anisotropy_constant_MJ_per_m3": 0.015, "anisotropy_energy_meV_per_magnetic_atom": 0.017, "easy_axis": "[403]", "hard_axis": "[1 0 −0.89]", "direction_is_clear_of_the_known_error": false, "orbital_moments_μB": {"spins along [403]": {"Mn": 0.005}, "spins along b": {"Mn": 0.006}}}, "ground_state": {"method": "r²SCAN+U+rVV10", "program": "dft", "energy_above_hull_meV_per_atom": 85, "magnetic_order": "antiferromagnetic"}, "notes_on_the_results": {"notes": ["In the calculated order, spins are opposed in all of the Mn–Mn pairs at 5.19 Å and in all at 6.04 Å. The real crystal's pattern can be another.", "Spin–orbit coupling is added to the collinear state by second variation. In r²SCAN the spin moments within atomic spheres are Mn ±4.24, Cl1 ±0.04, Cl2 ±0.05, Cl3 ±0.05 μB. This calculation leaves out the U, so its moments and gap differ from the ground state's. Without spin–orbit coupling, and on a rough k-mesh, the gap is about 3.7 eV.", "The easiest direction comes out as [403]. Spins along b cost 0.0171 meV per magnetic atom more, and along [1 0 −0.89], the hardest, 0.0235. The barrier between the first two is K = 0.0145 MJ/m³. K is less than semilocal functionals usually miss by in an insulator, so which direction is easier isn't settled.", "In meV per magnetic atom, the energy along b less that along [403] is made of +0.0191 from spin–orbit coupling in second variation and −0.0020 from the dipolar fields between the atoms (without a sample's shape). Half the change in each element's spin–orbit energy is Na +0.0000, Tl +0.0359, Mn +0.0034, Cl −0.0177. That splits what two elements cause together equally between them, and would add up to the first part if second order were exact.", "Orbital moments are means over a site's atoms, projected on orthogonalised (Löwdin) atomic orbitals, in second variation, and positive where parallel to the atom's spin.", "The dipolar part is summed over the spin density of the run without spin–orbit coupling. It leaves out each atom's field on itself, taking an atom to be all the points that lie nearest to it. With touching spheres as the atoms, it would be −0.0059 meV per magnetic atom, in place of −0.0020.", "In its projected form, r²SCAN sees the spin density only along the direction that is being tested, so a tilt of the spins away from that direction has no exchange field.", "The finest k-mesh has 192 points, with a smearing of 0.05 eV. The directions are compared by their free energies at that smearing. The PAW data and the cutoff, of 528 eV, are the defaults of the DFT code."]}, "run_times": {"this_property": ["r²SCAN single point (14 atoms, 24 k-points, spin-polarised): 44 s on 4 vCPUs (Intel Xeon).", "NumPy and SciPy, dipolar sum over the spin density: 30 s on 4 vCPUs (Intel Xeon).", "r²SCAN single point with force-theorem magnetic anisotropy, continued from the converged state, 2 runs (14 atoms, 24 k-points, spin-polarised): 1.7 min and 5.6 min (192-point k-mesh for the non-self-consistent bands) on 4 vCPUs (Intel Xeon).", "Together these used 34 vCPU-minutes."]}}